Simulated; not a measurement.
{"formula": "LaNiPdSnSb", "space_group": "P4/nmm", "property": "plasma frequency and Fermi velocity", "method": {"name": "r²SCAN", "program": "The DFT code and BoltzTraP2 26.3.1", "known_error": "In our tests on 28 metals, its plasma frequencies missed the measured ones by 13% in the median and were mostly too high, most of all in the magnets Fe and FeSn, at 1.7 and 2.6 times the measured."}, "notes": ["BoltzTraP2 interpolated the bands from 654 irreducible k-points. The sums over the Fermi surface are at 300 K, without spin–orbit coupling. The plasma frequency is Drude's, unscreened. All electrons are taken to have one mean free path λ, which isn't calculated. Correlations that make electrons heavier are left out."], "structure": {"origin_choice": 2, "cell": {"a": 4.509, "c": 10.445}, "sites": [["La", "2c", 0.25, 0.25, 0.2478], ["Ni", "2c", 0.25, 0.25, 0.6202], ["Pd", "2a", 0.75, 0.25, 0], ["Sn", "2b", 0.75, 0.25, 0.5], ["Sb", "2c", 0.25, 0.25, 0.8579]], "relaxed_in": "r²SCAN", "starting_structure": "a calculated one from the Open Quantum Materials Database"}, "values": {"plasma_frequency_eV": 4.36, "rms_fermi_velocity_1e5_m_per_s": 6.19, "resistivity_times_mean_free_path_1e-16_ohm_m2": 16.7, "lowest_plasma_frequency_eV": 3.8, "highest_plasma_frequency_eV": 4.62, "resistivity_times_mean_free_path_along_best_axis_1e-16_ohm_m2": 14.7, "resistivity_times_mean_free_path_along_worst_axis_1e-16_ohm_m2": 23.0}, "ground_state": {"method": "r²SCAN", "program": "dft", "energy_above_hull_meV_per_atom": 9, "magnetic_order": "none"}, "notes_on_the_results": {"notes": ["The plasma frequency is 4.62 eV in the ab plane and 3.80 along c, with a root mean square of 4.36. On their own k-mesh, these sums have 0.40 states per eV and atom at the Fermi level.", "The resistivity times λ is 14.7 × 10⁻¹⁶ Ω m² in the ab plane and 23.0 along c, with a harmonic mean of 16.7."]}, "run_times": {"this_property": ["r²SCAN single point with band energies (10 atoms, 216 k-points, bands at 50 k-points): 19 s on 4 vCPUs (AMD EPYC).", "r²SCAN single point with band energies, 6 runs (10 atoms, 216 k-points): from 15 s (bands at 105 k-points) to 28 s (bands at 320 k-points) on 16 vCPUs (AMD EPYC), summing to 2.3 min.", "BoltzTraP2, band interpolation and Boltzmann transport, 4 runs (10 atoms, 5 bands): from 5 s (50 irreducible k-points) to 9 s (654 irreducible k-points) on 4 vCPUs (AMD EPYC), summing to 25 s.", "Together these used 39 vCPU-minutes."]}}